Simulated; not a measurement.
{"series": "Guests as interstitials at the Σ3 (112)[1-10] symmetric tilt boundary of RhAl (CsCl type)", "what_changes": "the guest", "about": "These values are gathered from the members' own records, and the series may have further members that aren't given here. A pair of members is compared in the methods that have both. The methods disagree on it if two put it in opposite orders, each by more than any stated margin, and it's otherwise too close to tell if one is within that margin. Signs are counted likewise. A percentage is null where the mean size is within the margin. Agreement between methods doesn't show that they're right.", "quantities": [{"quantity": "segregation energy, in eV: the guest's lowest form at the boundary less its lowest in the bulk, so negative where it's bound", "methods_and_checks": [{"for": ["H as an interstitial", "C as an interstitial", "N as an interstitial"], "about": "r²SCAN relaxations, from a learned potential's search, with the other methods as single points on those structures, scaled to their own lattices. They're at 0 K, with one guest in a small periodic cell. A guest is kept to its named sort of site, in the bulk too, though it may prefer another. In our tests on 6 cases in conducting compounds, twice the area moved the lowest segregation energy by 0.03 eV on average (3% of the mean size, and at most 0.05 eV), and the change in the work of separation by 0.02 eV on average (2% of the mean size, and at most 0.03 eV). Harder searches on other potentials found a form over 0.05 eV lower, in the bulk or at the boundary, in 1 of 20 random cases, and on the faces in 1 of 20. The wider cells were of NiAl, RuAl and TiN, the searches were in those, ZrN and TaN, and neither had a silicide or an antisite. An added guest in a conducting compound has many forms. Too few measurements could be compared to pass or fail our segregation energies in conducting compounds. Against the only one, a loosely measured free energy in NiAl, r²SCAN bound the guest too strongly, by 438% of the measured size."}, {"for": ["B as an interstitial", "O as an interstitial", "F as an interstitial"], "about": "r²SCAN relaxations, from a learned potential's search, with the other methods as single points on those structures, scaled to their own lattices. They're at 0 K, with one guest in a small periodic cell. A guest is kept to its named sort of site, in the bulk too, though it may prefer another. In our tests on 6 cases in conducting compounds, twice the area moved the lowest segregation energy by 0.03 eV on average (3% of the mean size, and at most 0.05 eV), and the change in the work of separation by 0.02 eV on average (2% of the mean size, and at most 0.03 eV). Harder searches on other potentials found a form over 0.05 eV lower, in the bulk or at the boundary, in 1 of 20 random cases, and on the faces in 1 of 20. The wider cells were of NiAl, RuAl and TiN, the searches were in those, ZrN and TaN, and neither had a silicide or an antisite. An added guest in a conducting compound has many forms. The perfect crystal's energy, from which a segregation energy counts, is corrected to a cell of 432 sites, by r²SCAN's change there, in every method. Too few measurements could be compared to pass or fail our segregation energies in conducting compounds. Against the only one, a loosely measured free energy in NiAl, r²SCAN bound the guest too strongly, by 438% of the measured size."}], "members": [{"member": "H as an interstitial", "r²SCAN": -1.02, "PBEsol": -0.97, "RPBE": -0.93}, {"member": "B as an interstitial", "r²SCAN": -2.22, "PBEsol": -2.22, "RPBE": -1.99}, {"member": "C as an interstitial", "r²SCAN": -2.05, "PBEsol": -1.91, "RPBE": -1.82}, {"member": "N as an interstitial", "r²SCAN": -2.07, "PBEsol": -1.99, "RPBE": -1.83}, {"member": "O as an interstitial", "r²SCAN": -1.61, "PBEsol": -1.56, "RPBE": -1.43}, {"member": "F as an interstitial", "r²SCAN": -1.49, "PBEsol": -1.5, "RPBE": -1.36}], "agreement": {"margin": 0.05, "all methods": {"on_each_member's_sign": {"agree": 6, "disagree": 0}, "on_each_pair's_order": {"agree": 14, "disagree": 0, "too_close_to_tell": 1}}, "PBEsol against r²SCAN": {"on_each_member's_sign": {"agree": 6, "disagree": 0}, "on_each_pair's_order": {"agree": 14, "disagree": 0, "too_close_to_tell": 1}, "mean_difference": 0.0517, "mean_absolute_difference_as_percent_of_the_mean_size": 3.2, "mean_absolute_difference_in_changes_between_members_as_percent_of_their_mean_size": 12.1}, "RPBE against r²SCAN": {"on_each_member's_sign": {"agree": 6, "disagree": 0}, "on_each_pair's_order": {"agree": 14, "disagree": 0, "too_close_to_tell": 1}, "mean_difference": 0.183, "mean_absolute_difference_as_percent_of_the_mean_size": 10.5, "mean_absolute_difference_in_changes_between_members_as_percent_of_their_mean_size": 13.4}}}, {"quantity": "change in the ideal work of separation, in eV for each guest, when the boundary is parted into two free faces, with the guest in its lowest form on or just under either face", "methods_and_checks": ["r²SCAN relaxations, from a learned potential's search, with the other methods as single points on those structures, scaled to their own lattices. They're at 0 K, with one guest in a small periodic cell. A guest is kept to its named sort of site, in the bulk too, though it may prefer another. In our tests on 6 cases in conducting compounds, twice the area moved the lowest segregation energy by 0.03 eV on average (3% of the mean size, and at most 0.05 eV), and the change in the work of separation by 0.02 eV on average (2% of the mean size, and at most 0.03 eV). Harder searches on other potentials found a form over 0.05 eV lower, in the bulk or at the boundary, in 1 of 20 random cases, and on the faces in 1 of 20. The wider cells were of NiAl, RuAl and TiN, the searches were in those, ZrN and TaN, and neither had a silicide or an antisite. An added guest in a conducting compound has many forms. Too few measurements could be compared to pass or fail our changes to cohesion in conducting compounds. r²SCAN had the right sign for 0 of 2 guests that mechanical tests find to strengthen NiAl's boundaries, or for 2 of 2 with the guest left where the cut finds it. No other compound was checked."], "members": [{"member": "H as an interstitial", "r²SCAN": -0.78, "PBEsol": -0.68, "RPBE": -0.67}, {"member": "B as an interstitial", "r²SCAN": -1.67, "PBEsol": -1.56, "RPBE": -1.32}, {"member": "C as an interstitial", "r²SCAN": -1.07, "PBEsol": -1.16, "RPBE": -0.92}, {"member": "N as an interstitial", "r²SCAN": -0.58, "PBEsol": -0.56, "RPBE": -0.65}, {"member": "O as an interstitial", "r²SCAN": -1.62, "PBEsol": -1.64, "RPBE": -1.63}, {"member": "F as an interstitial", "r²SCAN": -3.66, "PBEsol": -3.6, "RPBE": -3.66}], "agreement": {"margin": 0.05, "all methods": {"on_each_member's_sign": {"agree": 6, "disagree": 0}, "on_each_pair's_order": {"agree": 13, "disagree": 0, "too_close_to_tell": 2}}, "PBEsol against r²SCAN": {"on_each_member's_sign": {"agree": 6, "disagree": 0}, "on_each_pair's_order": {"agree": 14, "disagree": 0, "too_close_to_tell": 1}, "mean_difference": 0.03, "mean_absolute_difference_as_percent_of_the_mean_size": 4.3, "mean_absolute_difference_in_changes_between_members_as_percent_of_their_mean_size": 7.5}, "RPBE against r²SCAN": {"on_each_member's_sign": {"agree": 6, "disagree": 0}, "on_each_pair's_order": {"agree": 13, "disagree": 0, "too_close_to_tell": 2}, "mean_difference": 0.0883, "mean_absolute_difference_as_percent_of_the_mean_size": 7.4, "mean_absolute_difference_in_changes_between_members_as_percent_of_their_mean_size": 14.4}}}]}